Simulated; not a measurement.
{"material": "amorphous La₂Si₂O₇ on SiGe", "family": "amorphous insulators on silicon, germanium and other cubic channels", "design": {"channel": "SiGe", "host": "Si", "guest": "La", "share": 0.5, "nitrogen": 0}, "what": "one cell of amorphous La₂Si₂O₇", "formula": "La18O63Si18", "method": "Quenched from the melt with the learned potential PET-MAD, which also gave the vibrations, and relaxed with its cell in r²SCAN (our DFT code). The gap with vibrations is from one snapshot, so its difference from the gap at rest is noisy. A gap is at Γ. It passes over one filled level for every 20 anions, and up to as many empty ones that are spread over fewer than ten atoms. The optical permittivity is from r²SCAN in VASP.", "check_against_measurements": {"summary": "This method failed its check, against internal photoemission from one group on 12 channels and photoemission from seven groups on silicon. Between channels, a change in the insulator's conduction edge over the channel's valence edge was 0.68 eV off (root mean square), where 0.5 was allowed and predicting no change gives 0.70. A change of insulator was 0.69 eV off for electrons, against 0.64, and 0.87 for holes, against 0.92. Without silica, both were about twice as far off as predicting no change. Against internal photoemission, the conduction edges of insulators other than silica lay 0.5 eV too low on silicon, on average, and 0.5 eV too high on germanium. Barriers for holes were 0.7 eV too high on average, and Al₂O₃'s and HfO₂'s on silicon 0.9 to 2.3 eV too high. Nine of the alloy channels weren't compared, SiGe among them. The channel's gap, which the barrier for electrons subtracts, is unchecked, as are the density, the permittivity and the bonds.", "properties": {}}, "caveats": ["By our own rule, a cell is partly crystallised if its cations' strongest Bragg peak is over half a perfect crystal's. Glassy ones have 0.15 to 0.4 of it, and some lie between.", "The hybrid's gaps of these glasses can miss those of real films by about 2 eV either way. Silica's is 9.9 eV against a measured 8.9 (Afanas'ev and Stesmans, 2000)."], "quench_ps": 13.8, "partly_crystallised": false, "density_g_cm3": 4.428, "optical_permittivity_zz": 3.145, "gap_ev": {"r2scan": 4.515, "hse06": 5.571, "dielectric_dependent_pbe0": 6.921, "dielectric_dependent_pbe0_with_vibrations": 7.013}, "cations": {"La": {"anions_around": 7.278, "median_bond_angstrom": 2.505}, "Si": {"anions_around": 4.0, "median_bond_angstrom": 1.633}}, "largest_force_left_ev_angstrom": 0.044, "structure_from_learned_potential": {"lattice_angstrom": [[11.44, 0.0, 0.0], [0.0, 11.44, 0.0], [0.0, 0.0, 11.44]], "sites_fractional": [["La", 0.6504, 0.834, 0.6223], ["O", 0.2633, 0.4297, 0.4471], ["O", 0.3821, 0.1787, 0.0919], ["Si", 0.2249, 0.1655, 0.6263], ["La", 0.2099, 0.8621, 0.5216], ["Si", 0.6498, 0.0507, 0.1634], ["Si", 0.3649, 0.3376, 0.492], ["La", 0.9158, 0.457, 0.8796], ["O", 0.9411, 0.8264, 0.1315], ["O", 0.3937, 0.8234, 0.3724], ["O", 0.2373, 0.9454, 0.1491], ["Si", 0.4875, 0.1764, 0.9986], ["O", 0.8704, 0.3754, 0.4352], ["O", 0.4314, 0.1156, 0.8831], ["O", 0.3107, 0.5408, 0.6932], ["Si", 0.7459, 0.132, 0.5336], ["Si", 0.5716, 0.4444, 0.6286], ["O", 0.8828, 0.948, 0.95], ["La", 0.2586, 0.5388, 0.9121], ["Si", 0.0845, 0.3161, 0.0827], ["O", 0.8905, 0.8769, 0.7334], ["O", 0.9647, 0.2318, 0.8203], ["O", 0.1387, 0.3799, 0.8085], ["O", 0.5263, 0.9574, 0.5344], ["Si", 0.8346, 0.3723, 0.5711], ["La", 0.0115, 0.1986, 0.3794], ["O", 0.5933, 0.7082, 0.4643], ["O", 0.054, 0.7455, 0.6448], ["Si", 0.9469, 0.8331, 0.6113], ["La", 0.1054, 0.5362, 0.6324], ["La", 0.3268, 0.3681, 0.1941], ["O", 0.9574, 0.3705, 0.0634], ["O", 0.1238, 0.2147, 0.9803], ["O", 0.3937, 0.5441, 0.0664], ["La", 0.0232, 0.6136, 0.1586], ["La", 0.6344, 0.3269, 0.342], ["O", 0.7864, 0.0082, 0.1537], ["La", 0.2638, 0.0316, 0.9702], ["O", 0.6167, 0.1855, 0.5095], ["O", 0.4855, 0.4107, 0.5212], ["La", 0.7741, 0.608, 0.3954], ["O", 0.5435, 0.5761, 0.6733], ["O", 0.2786, 0.894, 0.8065], ["O", 0.4041, 0.8588, 0.9873], ["O", 0.1716, 0.6954, 0.0279], ["Si", 0.1021, 0.2496, 0.8389], ["Si", 0.626, 0.3196, 0.8527], ["O", 0.7314, 0.7894, 0.2877], ["O", 0.0782, 0.5937, 0.8171], ["O", 0.0408, 0.0344, 0.2629], ["O", 0.7156, 0.4925, 0.2471], ["O", 0.6038, 0.1039, 0.0407], ["Si", 0.2644, 0.5663, 0.3926], ["O", 0.5721, 0.9331, 0.199], ["O", 0.7157, 0.8175, 0.0597], ["Si", 0.6406, 0.8043, 0.1825], ["La", 0.842, 0.0761, 0.8006], ["O", 0.4115, 0.6998, 0.8155], ["O", 0.1767, 0.4219, 0.0564], ["O", 0.8183, 0.2355, 0.6102], ["O", 0.6728, 0.1915, 0.8214], ["O", 0.399, 0.2556, 0.3841], ["O", 0.1845, 0.1556, 0.7669], ["O", 0.0106, 0.9325, 0.5304], ["O", 0.3025, 0.0514, 0.6001], ["O", 0.117, 0.2043, 0.5474], ["Si", 0.4055, 0.8435, 0.8467], ["O", 0.4043, 0.5988, 0.387], ["La", 0.0203, 0.7689, 0.8889], ["La", 0.9154, 0.8783, 0.3387], ["O", 0.5455, 0.7035, 0.1703], ["La", 0.5984, 0.5176, 0.083], ["O", 0.5511, 0.3534, 0.7332], ["La", 0.4516, 0.038, 0.3718], ["O", 0.1963, 0.6471, 0.4819], ["O", 0.1338, 0.8354, 0.3229], ["O", 0.7278, 0.0303, 0.6327], ["Si", 0.4124, 0.6347, 0.6885], ["O", 0.2189, 0.5616, 0.261], ["O", 0.1168, 0.2723, 0.2129], ["Si", 0.165, 0.9642, 0.2694], ["O", 0.3266, 0.2715, 0.6123], ["O", 0.9442, 0.664, 0.3282], ["O", 0.2444, 0.0279, 0.3687], ["O", 0.621, 0.1388, 0.2666], ["O", 0.8395, 0.7779, 0.5335], ["O", 0.7081, 0.4256, 0.8914], ["O", 0.9125, 0.4486, 0.6581], ["La", 0.503, 0.0956, 0.6869], ["O", 0.8273, 0.0983, 0.4244], ["O", 0.7013, 0.4396, 0.5701], ["La", 0.3364, 0.7406, 0.1514], ["O", 0.5289, 0.3092, 0.9591], ["O", 0.4038, 0.7315, 0.5832], ["Si", 0.8361, 0.8968, 0.0708], ["O", 0.5202, 0.377, 0.1969], ["O", 0.5176, 0.8988, 0.7766], ["Si", 0.4561, 0.72, 0.444], ["O", 0.9137, 0.6276, 0.9811]]}, "structure_after_r2scan": {"lattice_angstrom": [[11.297, 0.241, 0.212], [0.241, 11.422, 0.022], [0.212, 0.022, 11.674]], "sites_fractional": [["La", 0.6474, 0.8314, 0.621], ["O", 0.2654, 0.4344, 0.4499], ["O", 0.3769, 0.1826, 0.093], ["Si", 0.2238, 0.1676, 0.627], ["La", 0.2038, 0.8643, 0.5185], ["Si", 0.6469, 0.0501, 0.1633], ["Si", 0.3678, 0.3401, 0.4965], ["La", 0.9165, 0.4653, 0.877], ["O", 0.9501, 0.8282, 0.1311], ["O", 0.3944, 0.8279, 0.3787], ["O", 0.2461, 0.9444, 0.1567], ["Si", 0.4851, 0.1783, 0.9987], ["O", 0.8829, 0.3742, 0.4404], ["O", 0.4322, 0.1142, 0.8889], ["O", 0.3142, 0.5345, 0.6901], ["Si", 0.7469, 0.1357, 0.5397], ["Si", 0.5718, 0.4444, 0.6286], ["O", 0.8978, 0.9507, 0.9492], ["La", 0.265, 0.5277, 0.91], ["Si", 0.0838, 0.3189, 0.083], ["O", 0.8794, 0.8712, 0.7327], ["O", 0.9605, 0.2318, 0.827], ["O", 0.1332, 0.379, 0.8159], ["O", 0.534, 0.9619, 0.5323], ["Si", 0.8411, 0.3713, 0.5736], ["La", 0.0174, 0.1923, 0.3843], ["O", 0.5948, 0.7067, 0.4657], ["O", 0.0564, 0.7488, 0.6454], ["Si", 0.9415, 0.8314, 0.6109], ["La", 0.1104, 0.5345, 0.6311], ["La", 0.3257, 0.3657, 0.199], ["O", 0.9587, 0.3845, 0.0608], ["O", 0.121, 0.2153, 0.9812], ["O", 0.3995, 0.5418, 0.0631], ["La", 0.0239, 0.6122, 0.1456], ["La", 0.637, 0.318, 0.3446], ["O", 0.788, 0.0098, 0.1514], ["La", 0.2615, 0.0351, 0.9826], ["O", 0.6162, 0.1954, 0.5218], ["O", 0.4861, 0.4123, 0.5255], ["La", 0.7782, 0.6018, 0.391], ["O", 0.5442, 0.5789, 0.6717], ["O", 0.2539, 0.894, 0.8226], ["O", 0.4, 0.8542, 0.9808], ["O", 0.1789, 0.6887, 0.0203], ["Si", 0.0987, 0.2479, 0.8421], ["Si", 0.6227, 0.3207, 0.8523], ["O", 0.731, 0.7843, 0.2805], ["O", 0.0885, 0.5946, 0.8117], ["O", 0.035, 0.0318, 0.2599], ["O", 0.7148, 0.4847, 0.254], ["O", 0.6046, 0.1097, 0.0446], ["Si", 0.2669, 0.57, 0.3913], ["O", 0.5706, 0.9321, 0.1929], ["O", 0.7273, 0.8221, 0.056], ["Si", 0.6458, 0.8031, 0.1746], ["La", 0.8434, 0.0758, 0.798], ["O", 0.3949, 0.6989, 0.8093], ["O", 0.1818, 0.4188, 0.0599], ["O", 0.8231, 0.2345, 0.613], ["O", 0.6695, 0.1899, 0.822], ["O", 0.4034, 0.2563, 0.3904], ["O", 0.1858, 0.1556, 0.7668], ["O", 0.9999, 0.9332, 0.5302], ["O", 0.3036, 0.0513, 0.5953], ["O", 0.114, 0.21, 0.5543], ["Si", 0.3885, 0.8415, 0.844], ["O", 0.408, 0.6016, 0.3859], ["La", 0.0367, 0.7742, 0.8768], ["La", 0.9137, 0.8738, 0.3355], ["O", 0.5535, 0.7028, 0.158], ["La", 0.6023, 0.5068, 0.0879], ["O", 0.5496, 0.3587, 0.7361], ["La", 0.4469, 0.036, 0.3773], ["O", 0.1931, 0.6508, 0.4802], ["O", 0.1361, 0.8368, 0.3266], ["O", 0.7278, 0.0316, 0.6343], ["Si", 0.4074, 0.6343, 0.6852], ["O", 0.226, 0.5629, 0.262], ["O", 0.1098, 0.272, 0.2105], ["Si", 0.1639, 0.9646, 0.2719], ["O", 0.3253, 0.2727, 0.6139], ["O", 0.9466, 0.6615, 0.3188], ["O", 0.2311, 0.0359, 0.3696], ["O", 0.6142, 0.1318, 0.2707], ["O", 0.8413, 0.7714, 0.5336], ["O", 0.7066, 0.4215, 0.8919], ["O", 0.9152, 0.4479, 0.6581], ["La", 0.5001, 0.0983, 0.6888], ["O", 0.8248, 0.1066, 0.4247], ["O", 0.7045, 0.4389, 0.5705], ["La", 0.3392, 0.7344, 0.1424], ["O", 0.5211, 0.3116, 0.9575], ["O", 0.3962, 0.7304, 0.5812], ["Si", 0.8459, 0.9002, 0.0683], ["O", 0.522, 0.3695, 0.2004], ["O", 0.496, 0.8969, 0.7664], ["Si", 0.4565, 0.7199, 0.4452], ["O", 0.9202, 0.6346, 0.9746]]}, "run_times": ["r²SCAN and HSE06 on the channel's crystal in our DFT code (8 atoms): 40 s on 16 vCPUs (AMD EPYC).", "melt, quench and vibrations of the glass with PET-MAD, 6 runs (99 atoms): 2,179 to 2,580 s each on 4 vCPUs (AMD EPYC).", "r²SCAN relaxation of the glass in our DFT code, 6 runs (99 atoms): 121 to 336 s each on 16 vCPUs (AMD EPYC, Intel Xeon).", "levels of the glass in our DFT code, once with HSE06 and twice with dielectric-dependent PBE0, 6 runs (99 atoms): 197 to 767 s each on 16 vCPUs (AMD EPYC, Intel Xeon).", "melt and quench of the insulator on the channel with PET-MAD, 10 runs (225 atoms): 513 to 2,473 s each on 16 vCPUs (AMD EPYC, Intel Xeon).", "r²SCAN relaxation of the stack in our DFT code, 10 runs (225 atoms): 178 to 400 s each on 16 vCPUs (AMD EPYC, Intel Xeon)."]}